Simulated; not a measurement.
{"formula": "CsHgIrF6", "space_group": "P312", "property": "electric field gradients and quadrupole couplings", "method": {"name": "r²SCAN", "program": "dft", "known_error": "These runs use's own PAW data, which differ from the ground state's."}, "notes": ["The gradients are for atoms at rest. Vzz is the tensor's principal value of largest size. A coupling is the size of eQVzz/h, for the isotope's tabulated quadrupole moment Q (Stone, IAEA, INDC(NDS)-0833, 2021).", "Spin–orbit coupling is left out, which can move the gradients at and beside Hg and Ir. In our tests it moved some heavy elements' by next to nothing, and Bi's in Bi₂Se₃ by over half.", "We haven't compared a gradient at Hg with measurement, so the known error doesn't cover it.", "The remaining notes are on the crystal's structure and ground state.", "In our tests on compounds of Rh, Ir, Pd, Pt or Au with oxygen or a halogen, the gap in r²SCAN was typically 30 to 50% narrower than HSE06's, which may itself be too wide.", "With spin–orbit coupling a gap in r²SCAN is usually too narrow, so it needn't be nearer the real one than the gap without."], "structure": {"cell": {"a": 5.979, "c": 6.121}, "sites": [["Cs", "1a", 0, 0, 0], ["Hg", "1d", "1/3", "2/3", 0.5], ["Ir", "1f", "2/3", "1/3", 0.5], ["F", "6l", 0.3884, 0.0452, 0.6718]], "relaxed_in": "r²SCAN", "starting_structure": "a calculated one from the Alexandria database"}, "values": {"sites": {"Cs": {"Vzz_1e21_V_per_m2": -7.62, "asymmetry": 0.0, "isotope": "133Cs", "quadrupole_coupling_size_MHz": 0.632, "highest_NQR_line_MHz": 0.135}, "Hg": {"Vzz_1e21_V_per_m2": 18.3, "asymmetry": 0.0, "Vzz_axis": "along c", "isotope": "201Hg", "quadrupole_coupling_size_MHz": 172, "highest_NQR_line_MHz": 85.8}, "Ir": {"Vzz_1e21_V_per_m2": -4.56, "asymmetry": 0.0, "isotope": "191Ir", "quadrupole_coupling_size_MHz": 90.1, "highest_NQR_line_MHz": 45.0}, "F": {"Vzz_1e21_V_per_m2": 13.2, "asymmetry": 0.75}}}, "ground_state": {"method": "r²SCAN", "program": "dft", "energy_above_hull_meV_per_atom": 55, "magnetic_order": "none"}, "notes_on_the_results": {"notes": ["The gradient at Ir is less sure than the known error says."]}, "run_times": {"this_property": ["r²SCAN single point with electric field gradients (9 atoms, 294 k-points): 42 s on 4 vCPUs (Intel Xeon)."]}}